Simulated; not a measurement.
{"formula": "YbTaH7", "space_group": "P2_1/m", "property": "plasma frequency and Fermi velocity", "method": {"name": "r²SCAN", "program": "The DFT code and BoltzTraP2 26.3.1", "known_error": "In our tests on 28 metals, its plasma frequencies missed the measured ones by 13% in the median and were mostly too high, most of all in the magnets Fe and FeSn, at 1.7 and 2.6 times the measured."}, "notes": ["BoltzTraP2 interpolated the bands from 952 irreducible k-points. The sums over the Fermi surface are at 300 K, without spin–orbit coupling. The plasma frequency is Drude's, unscreened. All electrons are taken to have one mean free path λ, which isn't calculated. Correlations that make electrons heavier are left out.", "The remaining notes are on the crystal's structure and ground state.", "r²SCAN binds trivalent Yb too weakly, by about 0.6 eV for each Yb atom beyond its usual error, and divalent YbCl₂ by 0.4, in our tests against measurement."], "caution": "Some of these results are doubtful; see the notes after them.", "values": {"plasma_frequency_eV": 0.53, "rms_fermi_velocity_1e5_m_per_s": 0.9, "resistivity_times_mean_free_path_1e-16_ohm_m2": 278, "lowest_plasma_frequency_eV": 0.43, "highest_plasma_frequency_eV": 0.66, "resistivity_times_mean_free_path_along_best_axis_1e-16_ohm_m2": 196, "resistivity_times_mean_free_path_along_worst_axis_1e-16_ohm_m2": 377}, "structure": {"cell": {"a": 5.292, "b": 5.397, "c": 6.07, "beta": 111.01}, "sites": [["Yb", "2e", 0.0966, 0.25, 0.3006], ["Ta", "2e", 0.3691, 0.25, 0.8834], ["H", "2e", 0.0385, 0.25, 0.9059], ["H", "2e", 0.4631, 0.25, 0.2034], ["H", "2e", 0.5018, 0.25, 0.636], ["H", "4f", 0.1492, 0.0608, 0.6429], ["H", "4f", 0.299, 0.5537, 0.9929]], "relaxed_in": "r²SCAN", "starting_structure": "a guess, made by putting other elements into another crystal's structure, and relaxing or resizing it with learned potentials"}, "ground_state": {"method": "r²SCAN", "program": "dft", "energy_above_hull_meV_per_atom": 0, "magnetic_order": "none"}, "notes_on_the_results": {"notes": ["The plasma frequency is 0.66 eV at 19° from the normal to the ab plane, 0.48 at 19° from a and 0.43 along b, with a root mean square of 0.53. On their own k-mesh, these sums have 0.12 states per eV and atom at the Fermi level.", "The resistivity times λ is 196 × 10⁻¹⁶ Ω m² at 17° from the normal to the ab plane, 330 at 17° from a and 377 along b, with a harmonic mean of 278.", "r²SCAN puts ytterbium's filled 4f states too high, so the real crystal may be a semiconductor, with no Fermi surface.", "In this method it has few carriers, whose number rests on a slight overlap of the bands, so these figures are only rough.", "The remaining notes are on the crystal's structure and ground state.", "r²SCAN puts ytterbium's filled 4f states too high, which often closes a gap. In that functional the crystal's electrons nearly fill whole bands, so the real one may well be a semiconductor.", "Spin–orbit coupling takes the ground state's density of states at the Fermi level from 0.18 to 0.53 per eV per atom. So large a change may come from a sharp peak, and is then unreliable."]}, "run_times": {"this_property": ["r²SCAN single point with band energies, 5 runs (18 atoms, 280 k-points): from 14 s (bands at 356 k-points) to 39 s (bands at 952 k-points) on 16 vCPUs (Intel Xeon), summing to 1.9 min.", "BoltzTraP2, band interpolation and Boltzmann transport, 3 runs (18 atoms, 15 bands): from 6 s (135 irreducible k-points) to 8 s (952 irreducible k-points) on 4 vCPUs (Intel Xeon), summing to 20 s.", "Together these used 32 vCPU-minutes."]}}